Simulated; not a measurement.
{"formula": "Lu2(SO4)3", "space_group": "R-3c", "property": "lattice thermal conductivity", "of": {"temperature_K": 600}, "method": {"name": "the phonons' Boltzmann equation with three-phonon, four-phonon and isotope scattering, and wave-like tunnelling between branches, on forces from r²SCAN", "program": "The DFT code, phono3py 4.13 and FourPhonon 1.3, with our own scripts for the force constants", "known_error": "In our tests near 300 K, some in PBEsol, crystals that were too anharmonic for this method or had imaginary modes came out at 0.3 to 4 times the measured value."}, "notes": ["The crystal is taken as perfectly ordered, and any mixing of its elements on one kind of site, as in a solid solution, would usually lower the conductivity, and greatly if their masses differ widely.", "An element's sites are numbered in the order in which the structure lists them.", "Wavevectors q are in the reciprocal axes of the conventional cell.", "The remaining notes are on the crystal's structure and ground state.", "The gap in r²SCAN is typically 20 to 30% too narrow, by our tests."], "caution": "Some of these results are doubtful; see the notes after them.", "structure": {"cell": {"a": 9.074, "c": 23.416}, "sites": [["Lu", "12c", 0, 0, 0.1438], ["S", "18e", 0.2855, 0, 0.25], ["O", "36f", 0.0283, 0.2071, 0.1993], ["O", "36f", 0.0296, 0.2122, 0.9081]], "relaxed_in": "r²SCAN", "starting_structure": "a calculated one from the Materials Project"}, "values": {"conductivity_W_per_m_K": null}, "ground_state": {"method": "r²SCAN", "program": "dft", "energy_above_hull_meV_per_atom": 0, "magnetic_order": "none"}, "notes_on_the_results": {"notes": ["The conductivity isn't settled, since at 600 K the calculated widths of its phonons are on average 61.2% of their frequencies, counting none as over 100%, and we trust this perturbation theory only up to 8%. Without four-phonon scattering, whose calculated rates are unsure once they are so high, the mean width would be 29.1%. The fitted force constants give no imaginary phonon.", "The solution itself came to 1.71 W/(m K), as a mean over directions. That and the figures below may be far off, and count as no values. In our tests, crystals that were too anharmonic mostly came out at 0.4 to 0.9 times their measured conductivities, but CuI at 4 times. The force constants were fitted to the forces in 44 randomly displaced supercells, with Born charges found by perturbation theory with r²SCAN.", "By direction, the solution came to 1.64 W/(m K) in the plane of a and b, and 1.84 along c.", "The heat capacity is 2.15 MJ/(m³ K). In displacements as large as classical thermal motion's, the cubic forces are 17% of the harmonic ones. The strongest bonds set that figure, which says little of a loosely held atom. Over all the modes, most of which carry little heat, the phonons' widths are on average 61.2% of their frequencies, and would be 29.1% without four-phonon scattering. Four-phonon collisions make 63% of the scattering of those that carry the heat.", "Half of the heat is carried by phonons below 273 cm⁻¹, and nine tenths below 601, in a spectrum that reaches 1275 and whose widest gap runs from 656 to 1076. Half is carried by free paths of over 0.07 nm, in modes that hold 7.2% of the heat capacity. Half is carried by phonons that are faster than 1.1 km/s, and half by those that live longer than 0.10 ps. These medians follow whichever modes still carry the heat, so more scattering can raise them.", "By frequency, in steps of 100 cm⁻¹ from zero, the shares of the heat are 20, 13, 45, 0, 6, 6 and 7%, with 3% above 700. By branch, counted from the lowest at each wavevector, the first 6 carry 0, 1, 4, 1, 0 and 2%, and the other 96 together 92%.", "These are the 8 modes with the largest shares of the heat on this mesh of 225 wavevectors, each with its number of equivalent wavevectors, its frequency, speed and lifetime, and their joint share: branch 48 at q = (1/5, 1/5, 2/3), ×12, 283 cm⁻¹, 1.6 km/s, 0.14 ps, 1.6%; branch 48 at q = (0, 1/5, 1), ×6, 288 cm⁻¹, 2.0 km/s, 0.17 ps, 1.6%; branch 3 at q = (0, 1/5, 1/3), ×6, 22 cm⁻¹, 2.0 km/s, 0.10 ps, 1.5%; branch 48 at q = (0, 2/5, 2/3), ×6, 275 cm⁻¹, 1.7 km/s, 0.19 ps, 1.3%; branch 48 at q = (1/5, 1/5, 1), ×12, 280 cm⁻¹, 1.4 km/s, 0.14 ps, 1.3%; branch 47 at q = (1/5, 1/5, 4/3), ×12, 277 cm⁻¹, 1.3 km/s, 0.15 ps, 1.3%; branch 48 at q = (1/5, 1/5, 1/3), ×12, 286 cm⁻¹, 1.4 km/s, 0.13 ps, 1.2%; branch 48 at q = (0, 1/5, 2/3), ×6, 290 cm⁻¹, 1.9 km/s, 0.14 ps, 1.2%. The modes nearest Γ also stand for the longer waves that the mesh misses, so their shares, and those of the lowest frequencies, depend on the mesh. The four-phonon rates are sampled at random, so the lifetime and share of a mode that is scattered mostly that way can be far off.", "It would be 3% higher without four-phonon scattering, the same with one isotope of each element, and the same by relaxation times. Tunnelling between modes gives 99% of it, or 1.7 W/(m K), which is left out of the shares of the heat above. In grains of 100 nm, whose walls scatter every phonon, it is 1.71 W/(m K), or 100% as much. That includes 1.7 W/(m K) of tunnelling, which was calculated again with the walls' scattering added to the modes' widths. Of the heat in those grains, tunnelling aside, half is carried below 273 cm⁻¹ and nine tenths below 601, and the lowest three branches carry 5%. With tunnelling, the conductivity within such a grain is 1.64 W/(m K) along a, 1.64 along b and 1.84 along c. Tunnelling isn't calculated again for the mean values without four-phonon scattering and with one isotope of each element, but is held at 1.7 W/(m K).", "By the fitted force constants, the lowest optical mode at Γ is 7 cm⁻¹, moving the atoms mostly perpendicular to c, with 98% of its kinetic energy on O (66% on O2 and 32% on O1); and the lowest mode of the waves that double the cell, at q = (1/2, 0, 1/2), is 8 cm⁻¹, with 69% of its kinetic energy on O (35% on O2 and 34% on O1), 17% on Lu and 14% on S. Under 40 cm⁻¹ the fit can be off by tens of cm⁻¹, and can hide a weak instability. A mode can be low because its atoms are heavy, so these shares needn't show which atom is held most loosely.", "At 600 K its phonons are strongly damped. Heat then also shifts their frequencies, which is left out, and can change the value by a third or more. The widths and the four-phonon share may be too high, and the conductivity too low, since the crystal has stiff bonds, with phonons up to 1275 cm⁻¹, and where such bonds swing, as in a molecular ion, this method can overstate four-phonon scattering.", "In its harmonic spectrum, by frozen waves, a mode at Γ or on the zone's boundary is too soft, beside the calculation's noise, to be sure of its frequency or that it's real.", "The remaining notes are on the crystal's structure and ground state.", "An estimate puts this formula's other structure higher. It rests on a stored DFT result in the DFT code's r²SCAN+rVV10, shifted by a fit to the scale of the DFT code's r²SCAN. Only the shift depends on a structure that a learned potential relaxed."]}, "run_times": {"this_property": ["Drawing of randomly displaced supercells: 5 s on 4 vCPUs (AMD EPYC).", "r²SCAN single point, 48 runs: from 16 s (102 atoms, 2 k-points) to 2.5 min (170 atoms, 4 k-points) on 16 vCPUs (Intel Xeon), summing to 34 min.", "r²SCAN DFPT permittivity and Born charges with their ground state (34 atoms, 16 k-points, further k-points of its own for the field's response): 24 s on 16 vCPUs (Intel Xeon).", "phono3py and FourPhonon, phonon Boltzmann transport with three-phonon scattering and randomly sampled four-phonon processes, after a fit of force constants to given forces (34 atoms, 225 three-phonon q-points): 7.1 min on 16 vCPUs (Intel Xeon).", "Together these used 11 vCPU-hours."]}}